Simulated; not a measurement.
{"formula": "KUAu2Sb2", "space_group": "P-3m1", "property": "magnetic ground state among collinear orders", "method": {"name": "r²SCAN+rVV10", "program": "dft", "known_error": "On compounds of Ce, Yb and the actinides in our tests, it told rightly whether a magnet has a net moment or is an antiferromagnet in 29 of 41, and gave moments to 30 of 43 that have no magnetic order. Its competing phases and elements may have used any of our builds. Put on one zero, their energies agreed within 0.13 meV per atom in nine of ten, but about one magnetic run in fifty ended in another state."}, "notes": ["The moments are spins alone, and a site's is that within a sphere whose radius is about 0.4 of its atom's shortest bond.", "The values with spin–orbit coupling rest on a further run, with no atom moved and the spins started along c. All the others leave it out. A small change in an actinide's spin doesn't show that the coupling matters little.", "A partly filled 5f shell has several states in r²SCAN, and a calculation can end in one that is up to 0.1 eV per atom above the lowest, with another gap and another ranking of the magnetic orders. In our tests, r²SCAN's volumes for metals with moments on uranium ran from 4% too small to 7% too large.", "The moments on uranium are the spins alone, without the orbital moment, which opposes the spin and is usually as large or larger. The real moments on uranium, and their order, may be quite different, and in many such metals they vanish.", "The fillings of the 5f orbitals in these states weren't compared, so some of the difference between them may not be a coupling of the spins.", "DFT can miss strong correlation in the 5f bands of uranium, so the real states at the Fermi level may be quite different.", "r²SCAN+rVV10 can give a metal moments that are too large, or that the real one lacks, and can choose the wrong order."], "caution": "Some of these results are doubtful; see the notes after them.", "structure": {"cell": {"a": 4.629, "c": 9.076}, "sites": [["K", "1a", 0, 0, 0], ["U", "1b", 0, 0, 0.5], ["Au", "2d", "1/3", "2/3", 0.3188], ["Sb", "2d", "1/3", "2/3", 0.7346]], "relaxed_in": "r²SCAN+rVV10", "starting_structure": "a calculated one from the Alexandria database"}, "values": {"magnetic_order": "antiferromagnetic", "kind_of_order_is_decided_in_this_method": true, "net_moment_μB_per_formula_unit": 0.0, "site_moments_μB": {"U": [2.59, -2.59]}, "with_spin_orbit": {"sizes_of_spin_moments_μB": {"U": 2.42}}, "without_it_on_the_same_k_points": {"sizes_of_spin_moments_μB": {"U": 2.59}}, "list_of_orders": [{"order": "the ground state's order (spins opposed in 2/3 of the U–U pairs at 4.63 Å and none at 9.07 Å)", "energy_meV_per_magnetic_atom": -28}, {"order": "spins opposed in 2/3 of the U–U pairs at 4.63 Å and all at 9.07 Å", "energy_meV_per_magnetic_atom": -28}, {"order": "parallel spins", "energy_meV_per_magnetic_atom": 0}, {"order": "spins opposed in none of the U–U pairs at 4.63 Å and all at 9.07 Å", "energy_meV_per_magnetic_atom": 0.0}]}, "ground_state": {"method": "r²SCAN+rVV10", "program": "dft", "energy_above_hull_meV_per_atom": 0}, "notes_on_the_results": {"notes": ["By their coarse meshes of k-points, the list's energies can be several meV off.", "Spins are opposed in 2/3 of the U–U pairs at 4.63 Å. The spins form alternating (100) layers, 4.0 Å apart.", "This is the lowest state found from five collinear starts. The list's distances and energies, per U, are from rougher runs with fewer k-points, on the structure relaxed from parallel spins. With the two compared states relaxed and with the full k-points, this state lies 33 meV per U below parallel spins. The list leaves out the state without moments, which lies at +1371.", "In its magnetic order, a distortion strains the crystal by up to 0.2%, which is averaged out in the structure that is given.", "Spin–orbit coupling takes the ground state's density of states at the Fermi level from 0.19 to 0.25 per eV per atom."]}}